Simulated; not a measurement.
{"formula": "Ag4HgCl8", "space_group": "P-1", "property": "Bader charges", "method": {"name": "r²SCAN+rVV10, with Bader's analysis of the density", "program": "our DFT code", "known_error": "In our tests on over 100 crystals, our DFT code's and VASP's mean charges of an element differed by 0.01 e in the median, and by about 0.3 e at most, in perchlorates, where our DFT code's match a calculation with all the electrons."}, "notes": ["Sites are numbered by element in the order of the structure's list, and are given only where an element's atoms differ by 0.05 e or more.", "A Bader charge is not an oxidation state: in a salt it's usually smaller, and in an alloy it also counts how the atoms share the space.", "Our own script averages the atoms' charges, and gives any maximum of the density on a bond between two like atoms of a non-metal or metalloid to those atoms.", "Electrons between the atoms, as in an electride, count as an atom's unless the density has a maximum there.", "The values leave out spin–orbit coupling.", "The remaining notes are on the crystal's structure and ground state.", "Without a U, r²SCAN+rVV10 can turn an insulating oxide or halide with moments into a metal.", "r²SCAN+rVV10 can give a metal moments that are too large, or that the real one lacks, and can choose the wrong order."], "caution": "The crystal's structure or ground state is in some doubt; see the notes after the results.", "structure": {"cell": {"a": 7.585, "b": 7.643, "c": 7.613, "alpha": 93.45, "beta": 118.29, "gamma": 117.98}, "sites": [["Ag", "1a", 0, 0, 0], ["Ag", "1c", 0, 0.5, 0], ["Ag", "1d", 0.5, 0, 0], ["Ag", "1e", 0.5, 0.5, 0], ["Hg", "1b", 0, 0, 0.5], ["Cl", "2i", 0.047, 0.7588, 0.7831], ["Cl", "2i", 0.0457, 0.7935, 0.2946], ["Cl", "2i", 0.4729, 0.7012, 0.2405], ["Cl", "2i", 0.491, 0.2581, 0.2064]], "relaxed_in": "r²SCAN+rVV10", "starting_structure": "a calculated one from the Alexandria database"}, "values": {"mean_charges_e": {"Ag": 0.74, "Hg": 0.9, "Cl": -0.48}, "charges_of_unlike_sites_e": {"Ag1": 0.64, "Ag2": 0.67, "Ag3": 0.81, "Ag4": 0.83, "Cl1": -0.5, "Cl2": -0.49, "Cl3": -0.51, "Cl4": -0.42}, "mean_basin_volumes_Å3": {"Ag": 17.9, "Hg": 20.7, "Cl": 28.0}}, "ground_state": {"method": "r²SCAN+rVV10", "program": "our DFT code", "energy_above_hull_meV_per_atom": 45, "magnetic_order": "antiferromagnetic", "kind_of_order_is_decided_in_this_method": false}, "notes_on_the_results": {"notes": ["The remaining notes are on the crystal's structure and ground state.", "The crystal's strongest bonds, judged by their lengths, formed layers before its relaxation, and now form a three-dimensional network.", "The magnetic order is undecided, since the lowest states are too close to rank with confidence."]}, "run_times": {"this_property": ["Our DFT code, r²SCAN+rVV10 single point with Bader charges (26 atoms, 196 k-points, spin-polarised): 5.2 min on 16 vCPUs (Intel Xeon)."]}}